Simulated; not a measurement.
{"formula": "Hf15SiO32", "space_group": "P1", "property": "electric field gradients and quadrupole couplings", "method": {"name": "r²SCAN", "program": "dft", "known_error": "In our tests on 74 crystals, 83 quadrupole couplings of various elements lay typically 10% from the measured ones, and within 25% four times in five, though small ones can be far off."}, "notes": ["The gradients are for atoms at rest. Vzz is the tensor's principal value of largest size. A coupling is the size of eQVzz/h, for the isotope's tabulated quadrupole moment Q (Stone, IAEA, INDC(NDS)-0833, 2021). A site's number counts its element's sites in the structure's order.", "Spin–orbit coupling is left out, which can move the gradients at and beside Hf. In our tests it moved some heavy elements' by next to nothing, and Bi's in Bi₂Se₃ by over half.", "The remaining notes are on the crystal's structure and ground state.", "The gap in r²SCAN is typically 20 to 30% too narrow, by our tests."], "caution": "Some of these results are doubtful; see the notes after them.", "structure": {"cell": {"a": 6.956, "b": 7.61, "c": 10.207, "alpha": 87.2, "beta": 88.78, "gamma": 87.36}, "sites": [["Hf", "1a", 0, 0, 0], ["Hf", "1a", 0.0007, 0.0072, 0.513], ["Hf", "1a", 0.2418, 0.3102, 0.8055], ["Hf", "1a", 0.2432, 0.7667, 0.2504], ["Hf", "1a", 0.2448, 0.3096, 0.3071], ["Hf", "1a", 0.4885, 0.0546, 0.0388], ["Hf", "1a", 0.4917, 0.0534, 0.5418], ["Hf", "1a", 0.4909, 0.5608, 0.0075], ["Hf", "1a", 0.4955, 0.5685, 0.5143], ["Hf", "1a", 0.7413, 0.2654, 0.774], ["Hf", "1a", 0.7424, 0.2628, 0.2765], ["Hf", "1a", 0.7421, 0.7934, 0.7641], ["Hf", "1a", 0.7422, 0.8058, 0.2741], ["Hf", "1a", 0.9669, 0.5019, 0.0423], ["Hf", "1a", 0.9728, 0.5139, 0.5413], ["Si", "1a", 0.2439, 0.7758, 0.7554], ["O", "1a", 0.0158, 0.8441, 0.3612], ["O", "1a", 0.0183, 0.3112, 0.1845], ["O", "1a", 0.0246, 0.3107, 0.6784], ["O", "1a", 0.0479, 0.8159, 0.8495], ["O", "1a", 0.2164, 0.5026, 0.9322], ["O", "1a", 0.2155, 0.5283, 0.4219], ["O", "1a", 0.2164, 0.9823, 0.1335], ["O", "1a", 0.2327, 0.9478, 0.6485], ["O", "1a", 0.2649, 0.5872, 0.6749], ["O", "1a", 0.2636, 0.082, 0.4213], ["O", "1a", 0.2642, 0.0824, 0.9083], ["O", "1a", 0.293, 0.5358, 0.1679], ["O", "1a", 0.4368, 0.7605, 0.8508], ["O", "1a", 0.4577, 0.2373, 0.68], ["O", "1a", 0.4641, 0.2093, 0.1922], ["O", "1a", 0.4672, 0.767, 0.3688], ["O", "1a", 0.5246, 0.326, 0.4211], ["O", "1a", 0.5305, 0.3136, 0.922], ["O", "1a", 0.5326, 0.798, 0.1174], ["O", "1a", 0.5595, 0.8021, 0.6087], ["O", "1a", 0.6979, 0.4727, 0.1433], ["O", "1a", 0.7053, 0.4877, 0.6531], ["O", "1a", 0.7108, 0.0166, 0.3986], ["O", "1a", 0.7177, 0.9958, 0.8973], ["O", "1a", 0.7629, 0.5907, 0.9049], ["O", "1a", 0.7705, 0.5846, 0.4021], ["O", "1a", 0.7766, 0.0612, 0.6512], ["O", "1a", 0.7826, 0.0518, 0.1466], ["O", "1a", 0.9383, 0.7572, 0.6116], ["O", "1a", 0.9473, 0.2617, 0.9241], ["O", "1a", 0.9539, 0.2685, 0.4278], ["O", "1a", 0.9615, 0.7415, 0.1253]], "relaxed_in": "r²SCAN", "starting_structure": "a calculated one from the Open Quantum Materials Database"}, "values": {"sites": {"Hf1": {"Vzz_1e21_V_per_m2": 17.0, "asymmetry": 0.75, "isotope": "177Hf", "quadrupole_coupling_size_MHz": 1382, "highest_NQR_line_MHz": 278}, "Hf2": {"Vzz_1e21_V_per_m2": 21.2, "asymmetry": 0.83, "isotope": "177Hf", "quadrupole_coupling_size_MHz": 1725, "highest_NQR_line_MHz": 343}, "Hf3": {"Vzz_1e21_V_per_m2": 24.1, "asymmetry": 0.44, "isotope": "177Hf", "quadrupole_coupling_size_MHz": 1968, "highest_NQR_line_MHz": 413}, "Hf4": {"Vzz_1e21_V_per_m2": -30.7, "asymmetry": 0.58, "isotope": "177Hf", "quadrupole_coupling_size_MHz": 2502, "highest_NQR_line_MHz": 517}, "Hf5": {"Vzz_1e21_V_per_m2": -15.4, "asymmetry": 0.82, "isotope": "177Hf", "quadrupole_coupling_size_MHz": 1252, "highest_NQR_line_MHz": 249}, "Hf6": {"Vzz_1e21_V_per_m2": 12.1, "asymmetry": 0.54, "isotope": "177Hf", "quadrupole_coupling_size_MHz": 983, "highest_NQR_line_MHz": 204}, "Hf7": {"Vzz_1e21_V_per_m2": -15.6, "asymmetry": 0.82, "isotope": "177Hf", "quadrupole_coupling_size_MHz": 1274, "highest_NQR_line_MHz": 253}, "Hf8": {"Vzz_1e21_V_per_m2": 14.8, "asymmetry": 0.84, "isotope": "177Hf", "quadrupole_coupling_size_MHz": 1207, "highest_NQR_line_MHz": 239}, "Hf9": {"Vzz_1e21_V_per_m2": 19.9, "asymmetry": 0.66, "isotope": "177Hf", "quadrupole_coupling_size_MHz": 1621, "highest_NQR_line_MHz": 331}, "Hf10": {"Vzz_1e21_V_per_m2": 17.8, "asymmetry": 0.64, "isotope": "177Hf", "quadrupole_coupling_size_MHz": 1450, "highest_NQR_line_MHz": 297}, "Hf11": {"Vzz_1e21_V_per_m2": 21.8, "asymmetry": 0.52, "isotope": "177Hf", "quadrupole_coupling_size_MHz": 1777, "highest_NQR_line_MHz": 370}, "Hf12": {"Vzz_1e21_V_per_m2": -33.7, "asymmetry": 0.41, "isotope": "177Hf", "quadrupole_coupling_size_MHz": 2745, "highest_NQR_line_MHz": 578}, "Hf13": {"Vzz_1e21_V_per_m2": 17.3, "asymmetry": 0.55, "isotope": "177Hf", "quadrupole_coupling_size_MHz": 1413, "highest_NQR_line_MHz": 293}, "Hf14": {"Vzz_1e21_V_per_m2": 19.8, "asymmetry": 0.61, "isotope": "177Hf", "quadrupole_coupling_size_MHz": 1614, "highest_NQR_line_MHz": 332}, "Hf15": {"Vzz_1e21_V_per_m2": 18.5, "asymmetry": 0.79, "isotope": "177Hf", "quadrupole_coupling_size_MHz": 1511, "highest_NQR_line_MHz": 302}, "Si": {"Vzz_1e21_V_per_m2": 2.42, "asymmetry": 0.76}, "O1": {"Vzz_1e21_V_per_m2": -2.63, "asymmetry": 0.65, "Vzz_axis": "at 69° to its shortest bond (to Hf)", "isotope": "17O", "quadrupole_coupling_size_MHz": 1.63, "highest_NQR_line_MHz": 0.457}, "O2": {"Vzz_1e21_V_per_m2": 1.09, "asymmetry": 0.67, "Vzz_axis": "at 48° to its shortest bond (to Hf)", "isotope": "17O", "quadrupole_coupling_size_MHz": 0.673, "highest_NQR_line_MHz": 0.188}, "O3": {"Vzz_1e21_V_per_m2": -1.38, "asymmetry": 0.68, "Vzz_axis": "at 33° to its shortest bond (to Hf)", "isotope": "17O", "quadrupole_coupling_size_MHz": 0.854, "highest_NQR_line_MHz": 0.238}, "O4": {"Vzz_1e21_V_per_m2": 6.75, "asymmetry": 0.66, "Vzz_axis": "at 12° to its shortest bond (to Si)", "isotope": "17O", "quadrupole_coupling_size_MHz": 4.18, "highest_NQR_line_MHz": 1.17}, "O5": {"Vzz_1e21_V_per_m2": -1.7, "asymmetry": 0.93, "Vzz_axis": "at 85° to its shortest bond (to Hf)", "isotope": "17O", "quadrupole_coupling_size_MHz": 1.05, "highest_NQR_line_MHz": 0.282}, "O6": {"Vzz_1e21_V_per_m2": -1.21, "asymmetry": 0.75, "Vzz_axis": "at 23° to its shortest bond (to Hf)", "isotope": "17O", "quadrupole_coupling_size_MHz": 0.749, "highest_NQR_line_MHz": 0.207}, "O7": {"Vzz_1e21_V_per_m2": 0.98, "asymmetry": 0.49, "Vzz_axis": "at 81° to its shortest bond (to Hf)", "isotope": "17O", "quadrupole_coupling_size_MHz": 0.609, "highest_NQR_line_MHz": 0.175}, "O8": {"Vzz_1e21_V_per_m2": 6.06, "asymmetry": 0.54, "Vzz_axis": "towards a neighbouring Si", "isotope": "17O", "quadrupole_coupling_size_MHz": 3.75, "highest_NQR_line_MHz": 1.07}, "O9": {"Vzz_1e21_V_per_m2": 5.94, "asymmetry": 0.53, "Vzz_axis": "towards a neighbouring Si", "isotope": "17O", "quadrupole_coupling_size_MHz": 3.67, "highest_NQR_line_MHz": 1.05}, "O10": {"Vzz_1e21_V_per_m2": -1.16, "asymmetry": 0.1, "Vzz_axis": "at 58° to its shortest bond (to Hf)", "isotope": "17O", "quadrupole_coupling_size_MHz": 0.717, "highest_NQR_line_MHz": 0.215}, "O11": {"Vzz_1e21_V_per_m2": 1.53, "asymmetry": 0.56, "Vzz_axis": "at 89° to its shortest bond (to Hf)", "isotope": "17O", "quadrupole_coupling_size_MHz": 0.949, "highest_NQR_line_MHz": 0.27}, "O12": {"Vzz_1e21_V_per_m2": -2.26, "asymmetry": 0.57, "Vzz_axis": "at 51° to its shortest bond (to Hf)", "isotope": "17O", "quadrupole_coupling_size_MHz": 1.4, "highest_NQR_line_MHz": 0.398}, "O13": {"Vzz_1e21_V_per_m2": 6.15, "asymmetry": 0.57, "Vzz_axis": "towards a neighbouring Si", "isotope": "17O", "quadrupole_coupling_size_MHz": 3.81, "highest_NQR_line_MHz": 1.08}, "O14": {"Vzz_1e21_V_per_m2": -2.16, "asymmetry": 0.04, "Vzz_axis": "at 60° to its shortest bond (to Hf)", "isotope": "17O", "quadrupole_coupling_size_MHz": 1.34, "highest_NQR_line_MHz": 0.401}, "O15": {"Vzz_1e21_V_per_m2": -2.52, "asymmetry": 0.44, "Vzz_axis": "at 78° to its shortest bond (to Hf)", "isotope": "17O", "quadrupole_coupling_size_MHz": 1.56, "highest_NQR_line_MHz": 0.452}, "O16": {"Vzz_1e21_V_per_m2": -1.84, "asymmetry": 0.64, "Vzz_axis": "at 40° to its shortest bond (to Hf)", "isotope": "17O", "quadrupole_coupling_size_MHz": 1.14, "highest_NQR_line_MHz": 0.32}, "O17": {"Vzz_1e21_V_per_m2": 1.47, "asymmetry": 0.55, "Vzz_axis": "at 71° to its shortest bond (to Hf)", "isotope": "17O", "quadrupole_coupling_size_MHz": 0.907, "highest_NQR_line_MHz": 0.258}, "O18": {"Vzz_1e21_V_per_m2": 2.01, "asymmetry": 0.98, "isotope": "17O", "quadrupole_coupling_size_MHz": 1.25, "highest_NQR_line_MHz": 0.331}, "O19": {"Vzz_1e21_V_per_m2": 2.25, "asymmetry": 0.2, "Vzz_axis": "at 71° to its shortest bond (to Hf)", "isotope": "17O", "quadrupole_coupling_size_MHz": 1.39, "highest_NQR_line_MHz": 0.414}, "O20": {"Vzz_1e21_V_per_m2": -3.85, "asymmetry": 0.63, "Vzz_axis": "at 86° to its shortest bond (to Hf)", "isotope": "17O", "quadrupole_coupling_size_MHz": 2.38, "highest_NQR_line_MHz": 0.67}, "O21": {"Vzz_1e21_V_per_m2": -1.23, "asymmetry": 0.72, "Vzz_axis": "at 70° to its shortest bond (to Hf)", "isotope": "17O", "quadrupole_coupling_size_MHz": 0.761, "highest_NQR_line_MHz": 0.211}, "O22": {"Vzz_1e21_V_per_m2": -1.2, "asymmetry": 0.93, "Vzz_axis": "at 62° to its shortest bond (to Hf)", "isotope": "17O", "quadrupole_coupling_size_MHz": 0.742, "highest_NQR_line_MHz": 0.198}, "O23": {"Vzz_1e21_V_per_m2": -1.24, "asymmetry": 0.81, "Vzz_axis": "at 72° to its shortest bond (to Hf)", "isotope": "17O", "quadrupole_coupling_size_MHz": 0.765, "highest_NQR_line_MHz": 0.209}, "O24": {"Vzz_1e21_V_per_m2": 1.12, "asymmetry": 0.63, "Vzz_axis": "at 58° to its shortest bond (to Hf)", "isotope": "17O", "quadrupole_coupling_size_MHz": 0.693, "highest_NQR_line_MHz": 0.195}, "O25": {"Vzz_1e21_V_per_m2": -1.89, "asymmetry": 0.08, "Vzz_axis": "at 78° to its shortest bond (to Hf)", "isotope": "17O", "quadrupole_coupling_size_MHz": 1.17, "highest_NQR_line_MHz": 0.351}, "O26": {"Vzz_1e21_V_per_m2": 2.26, "asymmetry": 0.91, "Vzz_axis": "at 67° to its shortest bond (to Hf)", "isotope": "17O", "quadrupole_coupling_size_MHz": 1.4, "highest_NQR_line_MHz": 0.375}, "O27": {"Vzz_1e21_V_per_m2": -0.99, "asymmetry": 0.53, "Vzz_axis": "at 44° to its shortest bond (to Hf)", "isotope": "17O", "quadrupole_coupling_size_MHz": 0.61, "highest_NQR_line_MHz": 0.175}, "O28": {"Vzz_1e21_V_per_m2": -1.04, "asymmetry": 0.58, "Vzz_axis": "at 65° to its shortest bond (to Hf)", "isotope": "17O", "quadrupole_coupling_size_MHz": 0.645, "highest_NQR_line_MHz": 0.183}, "O29": {"Vzz_1e21_V_per_m2": -3.76, "asymmetry": 0.49, "Vzz_axis": "at 79° to its shortest bond (to Hf)", "isotope": "17O", "quadrupole_coupling_size_MHz": 2.33, "highest_NQR_line_MHz": 0.669}, "O30": {"Vzz_1e21_V_per_m2": 1.79, "asymmetry": 0.52, "Vzz_axis": "at 41° to its shortest bond (to Hf)", "isotope": "17O", "quadrupole_coupling_size_MHz": 1.11, "highest_NQR_line_MHz": 0.318}, "O31": {"Vzz_1e21_V_per_m2": 1.75, "asymmetry": 0.48, "Vzz_axis": "at 50° to its shortest bond (to Hf)", "isotope": "17O", "quadrupole_coupling_size_MHz": 1.08, "highest_NQR_line_MHz": 0.311}, "O32": {"Vzz_1e21_V_per_m2": 2.01, "asymmetry": 0.68, "Vzz_axis": "at 83° to its shortest bond (to Hf)", "isotope": "17O", "quadrupole_coupling_size_MHz": 1.24, "highest_NQR_line_MHz": 0.346}}}, "ground_state": {"method": "r²SCAN", "program": "dft", "energy_above_hull_meV_per_atom": 63, "magnetic_order": "none"}, "notes_on_the_results": {"notes": ["By Löwdin's projections, O13's p orbital along the axis of Vzz holds 1.60 electrons, and the two across it 1.75 each on average; O4's p orbital along the axis of Vzz holds 1.60 electrons, and the two across it 1.75 each on average; O8's p orbital along the axis of Vzz holds 1.61 electrons, and the two across it 1.75 each on average. These counts move charge from anions to cations, so they compare only between sites with like neighbours, and to about 0.03 electron. In our tests an imbalance of under 0.2 electron followed the gradient poorly.", "Where the asymmetry is near 1, Vzz's sign and axis say little."]}, "run_times": {"this_property": ["r²SCAN single point with electric field gradients (48 atoms, 72 k-points): 2.1 min on 16 vCPUs (Intel Xeon).", "r²SCAN single point (48 atoms, 72 k-points): 3.4 min on 16 vCPUs (Intel Xeon).", "Together these used 87 vCPU-minutes."]}}